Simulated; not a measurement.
{"formula": "Na2MnSe2", "space_group": "Ibam", "property": "Bader charges", "method": {"name": "r²SCAN+rVV10, with Bader's analysis of the density", "program": "our DFT code", "known_error": "In our tests on over 100 crystals, our DFT code's and VASP's mean charges of an element differed by 0.01 e in the median, and by about 0.3 e at most, in perchlorates, where our DFT code's match a calculation with all the electrons."}, "notes": ["A Bader charge is not an oxidation state: in a salt it's usually smaller, and in an alloy it also counts how the atoms share the space.", "Our own script averages the atoms' charges, and gives any maximum of the density on a bond between two like atoms of a non-metal or metalloid to those atoms.", "The remaining notes are on the crystal's structure and ground state.", "Without a U, the gap in r²SCAN+rVV10 of a compound with moments on an open d shell can be several times too narrow.", "r²SCAN+rVV10 can choose the wrong magnetic order, or give one to a crystal that really has none."], "structure": {"cell": {"a": 6.757, "b": 11.708, "c": 5.946}, "sites": [["Na", "8j", 0.1523, 0.3591, 0], ["Mn", "4a", 0, 0, 0.25], ["Se", "8j", 0.2216, 0.1154, 0]], "relaxed_in": "r²SCAN+rVV10", "starting_structure": "a calculated one from the Alexandria database"}, "values": {"mean_charges_e": {"Na": 0.85, "Mn": 0.97, "Se": -1.33}, "mean_basin_volumes_Å3": {"Na": 10.1, "Mn": 14.1, "Se": 41.7}}, "ground_state": {"method": "r²SCAN+rVV10", "program": "our DFT code", "energy_above_hull_meV_per_atom": 0, "magnetic_order": "antiferromagnetic"}, "run_times": {"this_property": ["Our DFT code, r²SCAN+rVV10 single point with Bader charges (10 atoms, 200 k-points, spin-polarised): 44 s on 16 vCPUs (Intel Xeon)."]}}